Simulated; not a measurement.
{"formula": "GdMgPd", "space_group": "P-62m", "property": "magnetic ground state among collinear orders", "method": {"name": "r²SCAN", "program": "dft", "known_error": "On compounds whose moments are Gd's in our tests, it told rightly whether a magnet has a net moment or is an antiferromagnet in 74 of 88, and gave a net moment to 14 of the 68 antiferromagnets. Its competing phases and elements may have used one too. Put on one zero, their energies agreed within 0.13 meV per atom in nine of ten, but about one magnetic run in fifty ended in another state."}, "notes": ["The moments are spins alone, and a site's is that within a sphere whose radius is about 0.4 of its atom's shortest bond.", "The polarisation is averaged over about 0.1 eV.", "r²SCAN can choose the wrong magnetic order in a metal."], "caution": "Some of these results are doubtful; see the notes after them.", "structure": {"cell": {"a": 7.497, "c": 4.071}, "sites": [["Gd", "3f", 0.4144, 0, 0], ["Mg", "3g", 0.7587, 0, 0.5], ["Pd", "1a", 0, 0, 0], ["Pd", "2d", "1/3", "2/3", 0.5]], "relaxed_in": "r²SCAN", "starting_structure": "a measured one from the Crystallography Open Database"}, "values": {"magnetic_order": "ferromagnetic", "kind_of_order_is_decided_in_this_method": false, "net_moment_μB_per_formula_unit": 7.62, "magnetisation_T": 1.34, "site_moments_μB": {"Gd": 7.19}, "spin_polarisation_at_fermi_level_percent": 19, "list_of_orders": [{"order": "parallel spins", "energy_meV_per_magnetic_atom": 0}, {"order": "spins opposed in 2/3 of the Gd–Gd pairs at 3.91 Å, all at 4.07 Å and 2/3 at 5.38 Å", "energy_meV_per_magnetic_atom": 3.2}, {"order": "spins opposed in 2/3 of the Gd–Gd pairs at 3.91 Å, none at 4.07 Å and none at 5.38 Å", "energy_meV_per_magnetic_atom": 7.2}, {"order": "spins opposed in none of the Gd–Gd pairs at 3.91 Å, half at 4.07 Å and none at 5.38 Å", "energy_meV_per_magnetic_atom": 12.7}]}, "measured": ["The measured magnetic order is ferromagnetic, at low temperature (quoted by Hartmann et al., arXiv:cond-mat/0508528, 2005).", "A real order can be non-collinear, or repeat over a longer distance than any of the few arrangements that are calculated."], "ground_state": {"method": "r²SCAN", "program": "dft", "energy_above_hull_meV_per_atom": 0}, "notes_on_the_results": {"notes": ["By their coarse meshes of k-points, the list's energies can be several meV off.", "The magnetic order is undecided, since the lowest states are too close to rank with confidence. One of them has opposed spins and no net moment, and the values are for another.", "This is the lowest state found from eight collinear starts. The list's distances and energies, per Gd, are from rougher runs with fewer k-points, on the structure relaxed from parallel spins. With the two compared states relaxed and with the full k-points, the best other state lies 2.6 meV per Gd higher. The list leaves out further states, from +13.2 up."]}}